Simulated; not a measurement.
{"formula": "La4Mg", "space_group": "R-3m", "property": "Bader charges", "method": {"name": "r²SCAN, with Bader's analysis of the density", "program": "our DFT code", "known_error": "In our tests on over 100 crystals, our DFT code's and VASP's mean charges of an element differed by 0.01 e in the median, and by about 0.3 e at most, in perchlorates, where our DFT code's match a calculation with all the electrons."}, "notes": ["Sites are numbered by element in the order of the structure's list, and are given only where an element's atoms differ by 0.05 e or more.", "A Bader charge is not an oxidation state: in a salt it's usually smaller, and in an alloy it also counts how the atoms share the space.", "Our own script averages the atoms' charges, and gives any maximum of the density on a bond between two like atoms of a non-metal or metalloid to those atoms.", "Electrons between the atoms, as in an electride, count as an atom's unless the density has a maximum there."], "caution": "The crystal's structure or ground state is in some doubt; see the notes after the results.", "values": {"mean_charges_e": {"La": 0.21, "Mg": -0.85}, "charges_of_unlike_sites_e": {"La1": -0.1, "La2": 0.52}, "mean_basin_volumes_Å3": {"La": 35.6, "Mg": 33.0}}, "structure": {"cell": {"a": 5.773, "c": 18.236}, "sites": [["La", "6c", 0, 0, 0.1832], ["La", "6c", 0, 0, 0.3945], ["Mg", "3a", 0, 0, 0]], "relaxed_in": "r²SCAN", "starting_structure": "a calculated one from the Alexandria database"}, "ground_state": {"method": "r²SCAN", "program": "our DFT code", "energy_above_hull_meV_per_atom": 56, "magnetic_order": "none"}, "notes_on_the_results": {"notes": ["The remaining notes are on the crystal's structure and ground state.", "The crystal lies 56 meV per atom above another structure of this formula, one from the Materials Project in space group I4/mmm."]}, "run_times": {"this_property": ["Our DFT code, r²SCAN single point with Bader charges (5 atoms, 675 k-points): 20 s on 4 vCPUs (Intel Xeon)."]}}